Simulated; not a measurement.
{"formula": "GdFeO3", "space_group": "Pnma", "property": "band gap and magnetic moments under pressure", "method": {"name": "r²SCAN+U (U = 2.5 eV on Fe), from cells of slightly less and more volume with the shape and atoms relaxed, at 0 K", "program": "dft", "known_error": "In our tests of r²SCAN on nine mostly stiff crystals without moments, the gap's dE/d ln V was on average 1.0 eV from the measured one and its dE/dP 7 meV per GPa, though a soft crystal's error per GPa can be many times that, and those tests say nothing of a magnet's slopes."}, "notes": ["The remaining notes are on the crystal's structure and ground state.", "In our tests on oxides, the gap in r²SCAN with a U missed measured ones by 0.5 eV on average, and was about as often too wide as too narrow.", "r²SCAN+U can choose the wrong magnetic order, or give one to a crystal that really has none."], "caution": "Some of these results are doubtful; see the notes after them.", "values": {"gap_slope_with_pressure_meV_per_GPa": null, "gap_slope_with_log_volume_eV": null, "least_direct_gap_slope_with_log_volume_eV": null, "log_moment_slope_with_log_volume": 0.06, "hydrostatic_bulk_modulus_GPa": 191}, "measured": ["Measured: bulk modulus 182.9 GPa (orthorhombic perovskite, single crystal, high-pressure single-crystal X-ray diffraction).", "Measured: bulk modulus 182 GPa (GdFeO3-type perovskite, isothermal, from high-pressure compression)."], "structure": {"cell": {"a": 5.619, "b": 7.684, "c": 5.347}, "sites": [["Gd", "4c", 0.0638, 0.25, 0.4831], ["Fe", "4a", 0, 0, 0], ["O", "4c", 0.4653, 0.25, 0.6039], ["O", "8d", 0.1987, 0.554, 0.6967]], "relaxed_in": "r²SCAN+U (U = 2.5 eV on Fe)", "starting_structure": "a measured one from the Crystallography Open Database"}, "ground_state": {"method": "r²SCAN+U", "program": "dft", "energy_above_hull_meV_per_atom": 0, "band_gap_eV": 2.69, "magnetic_order": "antiferromagnetic", "kind_of_order_is_decided_in_this_method": false}, "notes_on_the_results": {"notes": ["With 2% less and more volume (steps of 0.02 in ln V), and the shape and atoms relaxed, in the same magnetic order, the pressure changes by +3.99 and −3.66 GPa, which is a bulk modulus of 191 GPa. Each 1% of volume changes a by 0.31%, b by 0.36% and c by 0.33%.", "The r²SCAN+U gap changes by −11 meV when squeezed and by +2 meV when stretched. Those make no single slope. The squeezed side alone gives a dE/d ln V of 0.53 eV and the stretched side 0.12, and neither counts as a result.", "The least direct gap changes by −11 meV when squeezed and by +2 meV when stretched. Those make no single slope. The squeezed side alone gives a dE/d ln V of 0.53 eV and the stretched side 0.12, and neither counts as a result.", "The integral of the spin density's size, which is 2.29 μB per atom, changes by −0.12% when squeezed and by +0.11% when stretched, so d ln m/d ln V is 0.06.", "The remaining notes are on the crystal's structure and ground state.", "Learned potentials relaxed some other structures of this formula and put them higher, and DFT didn't calculate them, so one may still be lower.", "The magnetic order is undecided, since the lowest states are too close to rank with confidence."]}, "run_times": {"this_property": ["r²SCAN+U relaxation in a fixed cell, 8 runs (20 atoms, 180 k-points, spin-polarised): from 46 s (1 step) to 99 s (4 steps) on 16 vCPUs (AMD EPYC), summing to 8.9 min.", "r²SCAN+U single point with band energies, 3 runs (20 atoms, 180 k-points, spin-polarised): from 46 s (bands at 76 k-points) to 54 s (bands at 80 k-points) on 16 vCPUs (AMD EPYC), summing to 2.5 min.", "Together these used 3.1 vCPU-hours."]}}